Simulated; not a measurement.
{"formula": "EuCu(CO3)2", "space_group": "C2/c", "property": "plasma frequency and Fermi velocity", "method": {"name": "r²SCAN+U (U = 3 eV on Cu)", "program": "The DFT code and BoltzTraP2 26.3.1", "known_error": "In our tests on 28 metals, its plasma frequencies missed the measured ones by 13% in the median and were mostly too high, most of all in the magnets Fe and FeSn, at 1.7 and 2.6 times the measured."}, "notes": ["BoltzTraP2 interpolated the bands from 688 irreducible k-points. The sums over the Fermi surface are at 300 K, without spin–orbit coupling. The plasma frequency is Drude's, unscreened. All electrons are taken to have one mean free path λ, which isn't calculated. Correlations that make electrons heavier are left out.", "These figures depend on the U, and this method can leave a real Mott insulator metallic.", "These are the figures of the magnetic order that is given, and can change much with that order.", "The remaining notes are on the crystal's structure and ground state.", "r²SCAN can make the volume of a compound of divalent Eu 5% too small. It also binds trivalent Eu too weakly, by about 0.6 eV for each Eu atom beyond its usual error, in our test against measurement.", "r²SCAN+U can choose the wrong magnetic order, or give one to a crystal that really has none."], "caution": "Some of these results are doubtful; see the notes after them.", "values": {"plasma_frequency_eV": 0.55, "rms_fermi_velocity_1e5_m_per_s": 0.43, "resistivity_times_mean_free_path_1e-16_ohm_m2": 77.1, "lowest_plasma_frequency_eV": 0.28, "highest_plasma_frequency_eV": 0.81, "resistivity_times_mean_free_path_along_best_axis_1e-16_ohm_m2": 36.3, "resistivity_times_mean_free_path_along_worst_axis_1e-16_ohm_m2": 264, "spin_polarisation_of_current_percent": 100}, "structure": {"cell": {"a": 10.072, "b": 7.689, "c": 6.977, "beta": 123.62}, "sites": [["Eu", "4e", 0, 0.1897, 0.25], ["Cu", "4e", 0, 0.7025, 0.25], ["C", "8f", 0.2378, 0.4419, 0.1344], ["O", "8f", 0.1189, 0.0781, 0.6894], ["O", "8f", 0.1358, 0.3166, 0.0737], ["O", "8f", 0.2005, 0.4188, 0.5174]], "relaxed_in": "r²SCAN+U (U = 3 eV on Cu)", "starting_structure": "a guess, made by putting other elements into another crystal's structure, and relaxing or resizing it with learned potentials"}, "ground_state": {"method": "r²SCAN+U", "program": "dft", "energy_above_hull_meV_per_atom": 0, "magnetic_order": "ferrimagnetic"}, "notes_on_the_results": {"notes": ["The plasma frequency is 0.81 eV at 11° from the normal to the bc plane, 0.40 at 11° from c and 0.28 along b, with a root mean square of 0.55.", "The resistivity times λ is 36.3 × 10⁻¹⁶ Ω m² at 9° from the normal to the bc plane, 132 at 9° from c and 264 along b, with a harmonic mean of 77.1.", "The mean plasma frequency is 0.55 eV for the majority spin and 0.00 eV for the minority spin, which add in squares. In these sums the two spins have 0.69 and 0.00 states per eV and atom. With one relaxation time, the current's spin polarisation is 100%, in favour of the majority spin.", "r²SCAN+U puts europium's filled 4f states too high, so the real crystal may be a semiconductor, with no Fermi surface.", "The remaining notes are on the crystal's structure and ground state.", "The lowest calculated mixture of competing phases rests on the fitted energy of Cu, with which that metal's compounds are usually off by 0.1 eV for each of its atoms, and seldom by over 0.3. Alloys and other metal-rich compounds of Cu are left out in r²SCAN+U, and one of them might lower the mixture.", "Its Eu has a moment of about 6 μB, which marks it as trivalent, or nearly so. The real trivalent ion has no moment in its ground state, since its orbital moment, which is left out here, cancels its spin. r²SCAN+U also puts its one empty majority-spin 4f level at or just above the Fermi level, which closes any real gap or makes it far too narrow.", "r²SCAN puts europium's filled 4f states too high, which often closes a gap, and then makes its magnetic order unreliable. In that functional the crystal's electrons nearly fill whole bands, so the real one may well be a semiconductor."]}, "run_times": {"this_property": ["r²SCAN+U single point with band energies, 6 runs (20 atoms, 448 k-points, spin-polarised): from 86 s (bands at 344 k-points) to 2.4 min (bands at 320 k-points) on 16 vCPUs (Intel Xeon), summing to 11 min.", "BoltzTraP2, band interpolation and Boltzmann transport, 3 runs (20 atoms, 5 bands): from 2 s (95 irreducible k-points) to 4 s (688 irreducible k-points) on 4 vCPUs (Intel Xeon), summing to 9 s.", "Together these used 3.0 vCPU-hours."]}}